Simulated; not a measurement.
{"formula": "Ba2RhPd3Sb4", "space_group": "P-4m2", "property": "optical response and colour of a metal", "method": {"name": "r²SCAN", "program": "dft", "known_error": "In our tests on 21 metals, its reflectance near 633 nm missed the measured one by 4 percentage points in the median, but by 19 to 28 in copper, TiN and AuAl₂, and in an earlier test by 38 in VN."}, "notes": ["The spectrum is that of independent particles, without local fields or spin–orbit coupling. The free electrons' damping isn't calculated, but taken as 0.1 eV. The transitions between bands are smeared by 0.1 eV, and their lifetimes, which would smooth peaks and dips, are left out.", "A reflectance is a flat surface's at normal incidence, and the colour is that of its mirror reflection in daylight. They and ε are means over polarisations. The film is free-standing and has that mean ε, and the sunlight is AM1.5G. The sphere is far smaller than the wavelength, and a value for a range is a mean over photon energy. The dip is the lowest clear local minimum from 390 to 750 nm, and its place is only rough.", "The lowest plasmon is taken as the first energy at which ε₁ rises through zero with an ε₂ under 2, or under 5 if that zero is sharp. The strongest peak of energy loss can lie far higher. Over 8 eV ε₁ often grazes zero, so the plasmon can be many eV wide, and another zero could have counted. Its energy hasn't been tested against measurement."], "values": {"unscreened_plasma_energy_of_free_electrons_eV": 4.02, "least_unscreened_plasma_energy_over_polarisations_eV": 1.33, "polarisation_of_plasmon_and_onset": "across c", "lowest_plasmon_eV": 12.23, "interband_onset_eV": null, "reflectance_percent": {"450 nm": 33, "550 nm": 41, "633 nm": 51, "650 nm": 51}, "permittivity_at_633_nm": {"ε1": -3.6, "ε2": 9.4}, "dip_in_reflectance": {"wavelength_nm": 480, "reflectance_percent": 30}, "interband_ε2": {"0.5 eV": 40, "0.75 eV": 36, "1 eV": 31, "1.25 eV": 21, "1.5 eV": 12, "2 eV": 8.8, "3 eV": 7.5, "5 eV": 8.0}, "plasmonic_quality_−ε1/ε2_at_633_nm": 0.38, "colour_CIELAB": {"L*": 71, "a*": 9, "b*": 12, "C*": 15}, "sunlight_absorbed_by_an_opaque_piece_percent": 44, "daylight_through_a_10_nm_film_percent": 50, "width_of_hyperbolic_range_eV": 0.0, "absorption_of_a_small_sphere_in_water_um2_per_um3": {"400 to 700 nm": 26, "700 to 1350 nm": 7.7}, "mean_interband_ε2_from_800_to_2500_nm": 28}, "structure": {"cell": {"a": 4.755, "c": 10.759}, "sites": [["Ba", "2g", 0, 0.5, 0.2467], ["Rh", "1a", 0, 0, 0], ["Pd", "1b", 0.5, 0.5, 0], ["Pd", "2g", 0, 0.5, 0.6261], ["Sb", "1c", 0.5, 0.5, 0.5], ["Sb", "1d", 0, 0, 0.5], ["Sb", "2g", 0, 0.5, 0.8828]], "relaxed_in": "r²SCAN", "starting_structure": "a calculated one from the Alexandria database"}, "ground_state": {"method": "r²SCAN", "program": "dft", "energy_above_hull_meV_per_atom": 23, "magnetic_order": "none"}, "notes_on_the_results": {"notes": ["The free electrons' plasma energy is 4.02 eV (4.8 across c and 1.3 along c). The plasmon is given for light polarised across c, where the crystal conducts best. That polarisation's ε₁ first rises through zero at 2.38 eV, but with an ε₂ of 6.2 that is too damped to count as a plasmon. The lowest zero that is sharp, or has little loss, is the plasmon at 12.23 eV.", "Up to 8 eV, the mean ε₂ of the transitions between bands has a local peak of 8.2 at 5.1 eV. For light polarised across c, the ε₂ of the transitions between bands is already over 1 at 0.3 eV, the lowest energy that is looked at, so no onset is given. A clear window, in which it stays under 1 just above the plasmon, is looked for only where the plasmon lies under 5 eV.", "At 633 nm, by axis, ε is −4.8 + 9.3i across c and −1.0 + 9.6i along c. Depending on the polarisation, it reflects 55% across c and 44% along c, a contrast of 11 points.", "Between 0.5 and 5 eV, a small sphere of it in water absorbs with its most prominent peak at 2.24 eV, where its cross-section for each volume is 34 μm² per μm³ and ε is −2.1 + 6.1i for the polarisation that absorbs most. By 5 eV that cross-section has risen further, to 47. The sphere's plasmon needs ε₁ near −3.5 and a small ε₂.", "From 0.3 eV, the lowest energy that is looked at, to 1.04 eV, ε₁ is negative for one polarisation and positive for another, and that is the widest of several such stretches. But to count as hyperbolic it has to be larger in size than ε₂ in both, and no such range is 0.05 eV wide. Within that stretch it comes nearest at 0.40 eV, where ε is −150 + 78i across c and 38 + 46i along c."]}, "run_times": {"this_property": ["r²SCAN single point with independent-particle optics (10 atoms, 256 k-points, 128-point k-mesh for the optics, 176 bands, k·p interpolation between the k-points): 2.5 min on 4 vCPUs (AMD EPYC)."]}}